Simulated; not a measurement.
{"formula": "TlUF5", "space_group": "P2_1/c", "property": "magnetic ground state among collinear orders", "method": {"name": "r²SCAN+U (U = 1 eV on uranium)", "program": "dft", "known_error": "On oxides and halides of Ce and uranium we have tested it on only two measured magnets, which are too few to give its error."}, "notes": ["The moments are spins alone, and a site's is that within a sphere whose radius is about 0.4 of its atom's shortest bond.", "A label such as U1 counts that element's sites, in the structure's order.", "The values with spin–orbit coupling rest on a further run, with no atom moved and the spins started along c. All the others leave it out. A small change in an actinide's spin doesn't show that the coupling matters little.", "A real form can lie above another if it is made at high pressure or temperature. DFT can also misrank two forms, as r²SCAN puts rutile above anatase, and hcp Co above bcc.", "The moments on uranium are the spins alone, without the orbital moment, which opposes the spin and is usually as large or larger. The real moments on uranium, and their order, may be quite different, or they may vanish.", "In our tests on UO₂, CeO₂ and CeF₃, the gap in r²SCAN+U was about 1 to 3 eV too narrow (against the measured gaps in Chen and Kaltsoyannis, J. Phys. Chem. C 126, 11426, 2022; Lukens et al., Chemical Science, 2023; and Itoh et al., Journal of Luminescence, 2009).", "With spin–orbit coupling a gap in r²SCAN+U is usually too narrow, so it needn't be nearer the real one than the gap without."], "caution": "Some of these results are doubtful; see the notes after them.", "structure": {"cell": {"a": 8.162, "b": 13.892, "c": 8.251, "beta": 100.69}, "sites": [["Tl", "4e", 0.2155, 0.0151, 0.3114], ["Tl", "4e", 0.2816, 0.0139, 0.7868], ["U", "4e", 0.063, 0.7491, 0.5569], ["U", "4e", 0.495, 0.7494, 0.4217], ["F", "4e", 0.0442, 0.5959, 1.0233], ["F", "4e", 0.0285, 0.1077, 0.897], ["F", "4e", 0.0264, 0.1941, 0.2112], ["F", "4e", 0.2169, 0.6908, 0.8281], ["F", "4e", 0.2201, 0.2247, 0.5111], ["F", "4e", 0.2821, 0.6498, 0.4962], ["F", "4e", 0.3436, 0.6875, 0.1543], ["F", "4e", 0.4056, 0.2033, 0.8084], ["F", "4e", 0.4174, 0.103, 0.1045], ["F", "4e", 0.4842, 0.0951, 0.5576]], "relaxed_in": "r²SCAN+U (U = 1 eV on uranium)", "starting_structure": "a measured one from the Crystallography Open Database"}, "values": {"magnetic_order": "ferromagnetic", "kind_of_order_is_decided_in_this_method": false, "net_moment_μB_per_formula_unit": 2.0, "magnetisation_T": 0.2, "site_moments_μB": {"U1": 1.65, "U2": 1.66}, "with_spin_orbit": {"sizes_of_spin_moments_μB": {"U": 1.56}, "net_spin_moment_μB_per_formula_unit": 1.9}, "without_it_on_the_same_k_points": {"sizes_of_spin_moments_μB": {"U": 1.66}, "net_spin_moment_μB_per_formula_unit": 2.0}, "list_of_orders": [{"order": "spins opposed in all of the U1–U2 pairs at 3.89 Å, none at 4.56 Å and all of the U1–U1 pairs at 7.03 Å", "energy_meV_per_magnetic_atom": -0.2}, {"order": "spins opposed in all of the U1–U2 pairs at 3.89 Å, none at 4.56 Å and none of the U1–U1 pairs at 7.03 Å", "energy_meV_per_magnetic_atom": -0.2}, {"order": "spins opposed in all of the U1–U2 pairs at 3.89 Å, all at 4.56 Å and all of the U1–U1 pairs at 7.03 Å", "energy_meV_per_magnetic_atom": -0.1}, {"order": "parallel spins", "energy_meV_per_magnetic_atom": 0}]}, "ground_state": {"method": "r²SCAN+U", "program": "dft", "energy_above_hull_meV_per_atom": 7}, "notes_on_the_results": {"notes": ["By their coarse meshes of k-points, the list's energies can be several meV off.", "The lowest orders that were compared lie within 1 meV per magnetic atom of each other, so in this method the crystal would order only below about 10 K, if at all, unless other pairs of spins couple more strongly.", "The crystal lies 7 meV per atom above another structure of this formula, in space group P2_1/c too but with its atoms arranged differently.", "The magnetic order is undecided, since the lowest states are too close to rank with confidence. One of them has opposed spins and no net moment, and the values are for another. The pairs that F bridges at over 140° are U–F–U at 4.56 Å (162°).", "No state is clearly lower than this one, of those found from 51 collinear starts. The list's distances and energies, per U, are from rougher runs with fewer k-points, on the structure relaxed from parallel spins. With the two compared states relaxed and with the full k-points, the lowest of them lies 0.1 meV per U below this state, which is too little to count. In the rougher runs, an opposed order at +0.4 meV per U has a gap in r²SCAN+U that is 0.11 eV wider than parallel spins'. The list leaves out further states, from −0.1 up.", "The electrons with a U may settle in several states, and this is the lowest that a search found in this cell.", "The ground state's band edges weren't searched for again with spin–orbit coupling, so its gap with that may be too wide."]}}